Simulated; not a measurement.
{"material": "amorphous Bi₁₆Nb₁₅Te₆₉ oxide", "nominal_atomic_percent": {"Bi": 5.34, "Nb": 5.01, "O": 66.61, "Te": 23.04}, "how_its_cells_were_made": "The learned potential PET-MAD-S 1.6 cooled 6 melts of about 98 atoms (starting temperature 2700 to 3200 K) at 60 to 70 K/ps, with its pressure corrected to DFT's, to 45% of their starting temperature, and then to 300 K in a few ps. VASP, in r²SCAN+rVV10 without spin, then relaxed each glass's atoms and volume at 0 K. Springs kept the hot anions from pairing. So fast a quench leaves more disorder than a real glass has, and the composition may really crystallise or unmix.", "cell": "Number 3 of 6. One cell's values scatter about the glass's.", "atoms_in_the_cell": {"Bi": 5, "Nb": 5, "O": 66, "Te": 23}, "structure": {"method": "A learned potential's quench, last relaxed in r²SCAN+rVV10 by our DFT code.", "cubic_cell_side_angstrom": 11.646, "positions_angstrom": {"Bi": [[5.26, 0.12, 1.98], [9.73, 1.32, 4.54], [1.3, 6.98, 1.56], [0.64, 2.34, 7.13], [8.76, 9.33, 6.69]], "Nb": [[6.76, 3.26, 3.15], [5.54, 9.95, 8.65], [2.67, 5.1, 6.93], [1.51, 4.45, 10.36], [6.69, 0.18, 5.43]], "O": [[2.4, 0.47, 5.55], [4.43, 8.76, 4.63], [0.28, 0.46, 1.14], [1.89, 8.56, 0.09], [0.99, 8.7, 3.77], [7.25, 8.28, 5.34], [6.23, 4.59, 1.84], [2.49, 5.04, 8.9], [1.18, 0.51, 8.16], [2.88, 3.32, 11.32], [0.47, 5.08, 7.17], [9.72, 10.46, 11.15], [6.21, 10.92, 3.97], [0.56, 11.29, 3.84], [10.67, 2.64, 2.8], [7.34, 5.75, 9.17], [11.44, 7.61, 8.16], [8.23, 4.64, 3.73], [9.79, 3.49, 5.68], [10.17, 1.41, 7.52], [5.65, 6.65, 3.84], [2.69, 7.22, 6.98], [5.03, 1.04, 5.66], [4.1, 1.0, 0.25], [5.84, 3.8, 4.7], [4.59, 5.18, 6.78], [0.7, 2.91, 9.16], [7.41, 1.81, 6.87], [4.06, 9.9, 1.24], [10.12, 4.92, 1.43], [8.68, 3.18, 9.06], [7.04, 10.18, 10.08], [7.63, 1.65, 4.24], [6.38, 1.99, 10.79], [4.01, 9.62, 7.38], [7.34, 4.81, 6.6], [4.19, 9.09, 10.04], [1.45, 9.69, 6.25], [0.58, 10.42, 10.09], [5.28, 4.86, 10.88], [1.84, 1.0, 10.78], [8.89, 7.97, 9.39], [8.13, 2.7, 1.82], [10.16, 10.2, 8.44], [6.34, 8.27, 8.45], [1.98, 5.81, 11.53], [10.64, 7.58, 0.91], [4.91, 0.03, 9.37], [2.09, 5.22, 5.06], [5.33, 2.17, 2.66], [7.76, 8.9, 0.83], [10.18, 8.78, 5.13], [8.61, 11.21, 5.69], [5.43, 6.95, 0.98], [8.4, 6.22, 11.48], [1.58, 2.49, 4.04], [3.31, 7.28, 2.52], [9.66, 11.54, 2.73], [3.47, 0.42, 3.17], [11.01, 6.43, 3.79], [6.45, 10.68, 7.12], [0.42, 3.16, 0.2], [2.71, 3.24, 6.84], [11.44, 5.43, 10.0], [5.99, 3.55, 8.75], [1.61, 4.73, 2.37]], "Te": [[8.52, 1.43, 8.35], [10.8, 5.85, 8.3], [0.24, 0.66, 9.77], [1.87, 2.06, 0.77], [5.8, 3.63, 6.7], [0.03, 7.65, 5.04], [9.89, 3.03, 1.16], [3.47, 1.78, 4.57], [7.9, 10.56, 0.07], [10.65, 9.13, 9.87], [7.13, 4.04, 10.19], [9.18, 6.65, 1.5], [4.62, 1.72, 10.2], [2.33, 8.86, 7.77], [5.55, 7.55, 5.57], [4.98, 8.08, 2.61], [7.27, 7.38, 10.15], [0.8, 4.24, 3.95], [11.25, 10.75, 2.2], [8.87, 5.06, 5.41], [3.02, 9.95, 11.29], [2.16, 10.39, 4.54], [4.67, 5.2, 0.96]]}}, "density": {"method": "The volume that VASP's r²SCAN+rVV10 gave after the learned potential's quench.", "known_error": "It was 4% from the measured density (root mean square) in 45 oxide glasses and dense films.", "g_per_cm3": 5.78}, "thermal_conductivity": {"method": "Calculated by the harmonic theory of Allen and Feldman, in r²SCAN+rVV10 without spin, by our plane-wave PAW DFT code. That relaxed the cell's atoms again at its volume, to 0.003 eV/Å, and found its force constants by perturbation theory, at 500 eV and Γ. They were interpolated to 4×4×4 wavevectors, with the long-ranged forces of the Born charges. A mode's diffusivity sums its couplings to the others by the heat flux, and we gave that sum's delta function a Gaussian's standard deviation of 0.89 meV, which is four spacings of the lower half of the modes. The modes have Bose–Einstein statistics, and the structure is frozen at every temperature. Anharmonicity, the long free paths of sound waves, any electrons' heat and a film's interfaces are left out.", "known_error": "It usually reads low, and it failed its check on films. For about 55 bulk oxide glasses at room temperature, it gave a median 0.8 of the measured value, and 0.65 to 1.1 for eight in ten. About a quarter of those were measured as diffusivities, which we multiplied by our own heat capacities. For 19 oxide and nitride films the median was 0.8 too, but that range was 0.5 to 1.6, and it predicted the changes between one laboratory's films no better than assuming none. In–Zn and In–Ga–Zn oxides read 0.45 to 0.75, and no oxide of Hf or Zr could be checked. Other temperatures are nearly unchecked, and the cold values can be much lower still, as Si₃N₄'s was at 100 K.", "at_300_k_w_per_m_k": 0.506, "along_x_y_and_z_at_300_k_w_per_m_k": [0.457, 0.545, 0.517], "by_temperature_w_per_m_k": {"100 K": 0.294, "150 K": 0.376, "200 K": 0.434, "250 K": 0.476, "300 K": 0.506, "400 K": 0.545, "500 K": 0.568, "600 K": 0.581}}, "dielectric_response": {"method": "Perturbation theory in r²SCAN+rVV10 by our DFT code, on a shifted 2×2×2 mesh, with the ions' part from the harmonic modes at Γ. One soft mode can dominate that part in a cell.", "known_error": "These weren't themselves checked against measurements. In 356 oxide cells both constants were a median 2% above those of a method in VASP, whose static constant erred by about 25% against measured oxides. That one was 1.6 to 1.8 times too high for five of nine films with much La or Zr, and only 0.4 to 0.6 of the four highest measured constants, those of Nb₂O₅, SrTa₂O₆, LaLuO₃ and a bismuth borate.", "electronic_dielectric_constant": 4.73, "static_dielectric_constant": 29.8, "mean_born_charges_e": {"Bi": 4.65, "Nb": 6.91, "O": -2.34, "Te": 4.21}}, "run_times": ["r²SCAN+rVV10 relaxation, perturbation theory with a field and Allen–Feldman sums in our DFT code (99 atoms): 782 s on 16 vCPUs (AMD EPYC)."]}